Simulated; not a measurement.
{"formula": "Cs2NaLuAs2", "space_group": "Ibam", "property": "electric field gradients and quadrupole couplings", "method": {"name": "r²SCAN+rVV10", "program": "dft", "known_error": "In our tests on 74 crystals, 83 quadrupole couplings of various elements lay typically 10% from the measured ones, and within 25% four times in five, though small ones can be far off."}, "notes": ["The gradients are for atoms at rest. Vzz is the tensor's principal value of largest size. A coupling is the size of eQVzz/h, for the isotope's tabulated quadrupole moment Q (Stone, IAEA, INDC(NDS)-0833, 2021).", "Spin–orbit coupling is left out, which can move the gradients at and beside Lu. In our tests it moved some heavy elements' by next to nothing, and Bi's in Bi₂Se₃ by over half.", "The remaining notes are on the crystal's structure and ground state.", "The gap in r²SCAN+rVV10 is typically 20 to 30% too narrow, by our tests."], "caution": "Some of these results are doubtful; see the notes after them.", "structure": {"cell": {"a": 7.107, "b": 16.371, "c": 7.018}, "sites": [["Cs", "8j", 0.21, 0.1828, 0], ["Na", "4a", 0, 0, 0.25], ["Lu", "4b", 0.5, 0, 0.25], ["As", "8j", 0.2187, 0.4103, 0]], "relaxed_in": "r²SCAN+rVV10", "starting_structure": "a guess, made by putting other elements into another crystal's structure, and relaxing or resizing it with learned potentials"}, "values": {"sites": {"Cs": {"Vzz_1e21_V_per_m2": -2.28, "asymmetry": 0.39, "isotope": "133Cs", "quadrupole_coupling_size_MHz": 0.189, "highest_NQR_line_MHz": 0.04}, "Na": {"Vzz_1e21_V_per_m2": 0.91, "asymmetry": 0.93, "isotope": "23Na", "quadrupole_coupling_size_MHz": 2.28, "highest_NQR_line_MHz": 1.3}, "Lu": {"Vzz_1e21_V_per_m2": -13.4, "asymmetry": 0.52, "isotope": "175Lu", "quadrupole_coupling_size_MHz": 1134, "highest_NQR_line_MHz": 236}, "As": {"Vzz_1e21_V_per_m2": 6.99, "asymmetry": 0.26, "Vzz_axis": "at 89° to its shortest bond (to Lu)", "isotope": "75As", "quadrupole_coupling_size_MHz": 52.6, "highest_NQR_line_MHz": 26.6}}}, "ground_state": {"method": "r²SCAN+rVV10", "program": "dft", "energy_above_hull_meV_per_atom": 0, "magnetic_order": "none"}, "notes_on_the_results": {"notes": ["By Löwdin's projections, As's p orbital along the axis of Vzz holds 1.36 electrons, and the two across it 1.40 each on average. These counts move charge from anions to cations, so they compare only between sites with like neighbours, and to about 0.03 electron. In our tests an imbalance of under 0.2 electron followed the gradient poorly.", "Where the asymmetry is near 1, Vzz's sign and axis say little."]}, "run_times": {"this_property": ["r²SCAN+rVV10 single point with electric field gradients (12 atoms, 120 k-points): 65 s on 4 vCPUs (Intel Xeon).", "r²SCAN+rVV10 single point (12 atoms, 120 k-points): 70 s on 4 vCPUs (Intel Xeon).", "Together these used 9.0 vCPU-minutes."]}}